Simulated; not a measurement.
{"formula": "FeTiF6", "space_group": "P-1", "property": "Raman spectrum", "method": {"name": "harmonic modes at Γ, from force constants by displacements in r²SCAN+U", "program": "The DFT code, with our own scripts for the modes and their symmetries", "known_error": "In our tests on 11 magnets with a gap, ten of them with a U, half of 62 measured Raman lines were met within 1.2%, and nine in ten within 3.8%."}, "notes": ["Only a few kinds of bond are examined in naming a mode's motion, so it may also stretch others.", "Scattering by magnons is left out.", "The remaining notes are on the crystal's structure and ground state.", "In our tests on five chlorides and bromides, the gap in r²SCAN with a U was up to 1.5 eV too narrow. We have tested no fluoride, whose gap may be several eV too narrow.", "r²SCAN+U can choose the wrong magnetic order, or give one to a crystal that really has none.", "With a U, an order of the d orbitals can distort a crystal far more than it really does."], "values": {"lines_allowed_by_symmetry": 9, "strongest_line_cm-1": null, "strongest_line_percent_of_area": null, "strongest_line_efficiency_1e-9_per_cm_per_sr": null, "total_efficiency_1e-9_per_cm_per_sr": null, "lines": [{"frequency_cm-1": 96, "symmetry": "Ag", "kinetic_energy_and_motion": "F 100%"}, {"frequency_cm-1": 98, "symmetry": "Ag", "kinetic_energy_and_motion": "F 100%"}, {"frequency_cm-1": 170, "symmetry": "Ag", "kinetic_energy_and_motion": "F 100%"}, {"frequency_cm-1": 264, "symmetry": "Ag", "kinetic_energy_and_motion": "F 100%"}, {"frequency_cm-1": 275, "symmetry": "Ag", "kinetic_energy_and_motion": "F 100%"}, {"frequency_cm-1": 287, "symmetry": "Ag", "kinetic_energy_and_motion": "F 100%"}, {"frequency_cm-1": 449, "symmetry": "Ag", "kinetic_energy_and_motion": "F 100%; stretches Ti–F"}, {"frequency_cm-1": 478, "symmetry": "Ag", "kinetic_energy_and_motion": "F 100%; stretches Ti–F"}, {"frequency_cm-1": 633, "symmetry": "Ag", "kinetic_energy_and_motion": "F 100%; stretches Ti–F"}], "optical_modes_by_where_symmetry_allows_them": {"Raman": "9Ag", "infrared": "12Au"}}, "structure": {"cell": {"a": 5.184, "b": 5.191, "c": 5.481, "alpha": 90.61, "beta": 118.04, "gamma": 119.42}, "sites": [["Fe", "1a", 0, 0, 0], ["Ti", "1g", 0, 0.5, 0.5], ["F", "2i", 0.1026, 0.8451, 0.7399], ["F", "2i", 0.1081, 0.7374, 0.267], ["F", "2i", 0.471, 0.6286, 0.7366]], "relaxed_in": "r²SCAN+U (U = 2.5 eV on Fe and 1.4 eV on Ti)", "starting_structure": "a calculated one, made by putting other elements into a structure from the Materials Project or the Crystallography Open Database and relaxing it with the learned potential PET-OMat"}, "ground_state": {"method": "r²SCAN+U", "program": "dft", "energy_above_hull_meV_per_atom": 0, "magnetic_order": "antiferromagnetic"}, "notes_on_the_results": {"notes": ["The lines' areas aren't calculated. The DFT code gives a magnet's only in a GGA, and in PBEsol without a U this one has no gap, or almost none.", "A separate calculation of its harmonic spectrum, by frozen waves, found no imaginary mode at its own wavevectors.", "The remaining notes are on the crystal's structure and ground state.", "The crystal's relaxation began in space group R-3 with 8 atoms in the primitive cell, and didn't keep that symmetry."]}, "run_times": {"this_property": ["r²SCAN+U finite-difference Γ-point phonons with their ground state (16 atoms, 80 k-points, spin-polarised): 60 min on 16 vCPUs (AMD EPYC).", "PBEsol single point (16 atoms, 60 k-points, spin-polarised): 45 s on 4 vCPUs (Intel Xeon).", "Together these used 16 vCPU-hours."]}}